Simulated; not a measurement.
{"formula": "CsPb2Br5", "space_group": "I4/mcm", "property": "the elastic constants, and the bulk, shear and Young's moduli, in a hybrid", "method": {"name": "small strains in a hybrid, starting from the crystal as relaxed in r²SCANh", "program": "dft", "run_in": "r²SCANh", "as_run": ["The DFT code strained the relaxed crystal in r²SCANh. Its stresses are corrected for a coarse k-mesh by runs of r²SCAN."], "by_quantity": ["bulk modulus: r²SCANh, Hill's mean"], "in_general": "The crystal is strained slightly along each independent direction, in the hybrid that relaxed it and its own magnetic order. Each cell's atoms are relaxed on a coarse k-mesh, and r²SCAN's change of stress on a fine one corrects for that, except in a magnetic or correlated insulator, or where a strain nearly closes r²SCAN's gap. The moduli are Hill's means at 0 K. The DFT code relaxes the crystal and each strained cell's atoms, and gives the stresses. Our own scripts combine them and fit the constants."}, "notes": ["The DFT code strained the relaxed crystal in r²SCANh. Its stresses are corrected for a coarse k-mesh by runs of r²SCAN."], "values": {"bulk_modulus_in_GPa": 14, "shear_modulus_in_GPa": 9, "Young's_modulus_in_GPa": 22}, "structure": {"cell": {"a": 8.517, "c": 15.557}, "sites": [["Cs", "4a", 0, 0, 0.25], ["Pb", "8h", 0.169, 0.669, 0], ["Br", "4c", 0, 0, 0], ["Br", "16l", 0.1544, 0.6544, 0.3732]], "relaxed_in": "r²SCANh", "starting_structure": "a calculated one from the Materials Project"}, "notes_on_the_results": {"notes": ["Elastic constants in GPa (atoms relaxed under strains of about 1%, x along a and y in the plane of a and b): C₁₁ = 31.4, C₁₂ = 18.6, C₁₃ = 7.4, C₃₃ = 15.2, C₄₄ = 8.6, C₆₆ = 15.6.", "A polycrystal, by Hill's mean: bulk modulus 14.5 GPa, shear modulus 8.9 GPa, Young's modulus 22.2 GPa, Poisson's ratio 0.24.", "Held at r²SCANh's lattice and not its own, and with its atoms relaxed, r²SCAN gives a bulk modulus of 14.8 GPa and a shear modulus of 9.0 GPa."]}, "run_times": {"this_calculation": ["r²SCAN relaxation in a fixed cell for the elastic constants, 5 runs (16 atoms, 32 k-points): from 13 s (3 steps) to 26 s (4 steps) on 16 vCPUs, summing to 96 s.", "r²SCANh relaxation in a fixed cell for the elastic constants, 4 runs (16 atoms, 9 k-points): from 18 s to 33 s (both of those: 2 steps) on 16 vCPUs, summing to 99 s.", "r²SCAN single point for the elastic constants, 8 runs (16 atoms): from 8 s (9 k-points) to 13 s (32 k-points) on 4 vCPUs (AMD EPYC), summing to 83 s.", "Together these used 58 vCPU-minutes."]}}